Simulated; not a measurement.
{"reaction": "[In(C₃H₂O₄)₂(H₂O)₂]⁻ + C₃H₂O₄²⁻ ⇌ [In(C₃H₂O₄)₃]³⁻ + 2 H₂O", "what": "Binding of C₃H₂O₄²⁻, to give In(III) with 3 × malonate, at a net charge of −3", "ligand": {"name": "malonate", "as_a_neutral_molecule": "C₃H₄O₄", "SMILES_without_its_movable_protons,_and_with_its_donors_numbered": "[O-:1]C(=[O:2])CC([O-:3])=[O:4]"}, "about": "An equilibrium in water at 25 °C and infinite dilution, of the sort that decides what wet etches, cleans and polishes dissolve and keep in solution. A complex here has one central atom, and is given in its lowest form found, with whatever number of bound waters that has. Ions and ligands are crossed to fill series, so many of these species would really precipitate, polymerise or react further, or form too slowly to be seen, and none of that is considered.", "series": ["Binding of C₃H₂O₄²⁻, to give M(III) with 3 × malonate, at a net charge of −3", "Binding of L, with a charge of −2, to give In(III) with 3 × L, at a net charge of −3", "Binding of C₃H₂O₄²⁻, to give In(III) with n × malonate, at a net charge of +3 − 2n"], "method": {"solvent": "There are two models of the water, both inside a continuum. The fuller one gives each solute 12 explicit outer waters, beyond any that are bound to its centre. The other has no outer waters. The continuum has no hydrogen bonds, and hydrates small or highly charged ions too weakly, so without outer waters a reaction that neutralises charge is often too favourable by many powers of ten.", "structures": "The learned potential OrbMol-v2, with a cheap continuum and corrections from DFT, searched the number of bound waters, the donors, the protons' places, the shape and the conformation. The lowest forms were then relaxed in B3LYP-D4 by PySCF, in C-PCM water with SMD's radii, with def2-SVP on H to F, def2-TZVP on heavier atoms (less the main groups' f functions), and diffuse functions on N, chalcogens and halogens. They were ranked by their free energy in ωB97M-V, the main method, less 8 kJ/mol for each bound water, which is our estimate of its gain from outer waters. The lowest was given outer waters, as were any close second and any likely form with one or two more bound waters, which may last only among outer ones. The lowest of those was then taken, by that method and the potential's vibrations, or by DFT's own where those were in doubt. It's used in every method. The model with no outer waters uses the form from which that cluster was begun, which needn't be its own lowest. Except under its clusters, a species is described below as it is with no outer waters.", "outer_waters": "The learned potential searched about 250 arrangements of the outer waters on that form, and B3LYP-D4 relaxed the whole of the likeliest cluster in which the solute keeps its protons and ligands. Its vibrations are from one-sided differences of DFT's forces, less the potential's estimate of their anharmonic error. A solute X has the chemical potential of X(H₂O)₁₂, less that of (H₂O)₁₂ at a twelfth of the liquid's concentration. One minimum so stands for the liquid's many arrangements. Bound waters may come off as it relaxes, which leaves more than 12 outer ones, and those further ones are subtracted at water's own chemical potential. The solute's conformation isn't searched again among the waters, so it may keep an inner hydrogen bond that they would really open. A free ligand, or an ion with only water's ligands, usually has the mean of two or three independent searches. Any CCSD(T) value with outer waters is ωB97M-V's, plus what CCSD(T) changes in the reaction without them, in which each proton is for this counted as H₃O⁺ less H₂O. There is none if a species has another form among the waters.", "free_energies": "All methods share the terms for nuclear motion: a rigid rotor with B3LYP-D4's unscaled harmonic vibrations, from differences of its forces, with Grimme's free-rotor entropy for modes under about 100 cm⁻¹. Small imaginary wavenumbers, which waters' nearly free turns often give, count as real. The terms include the spin's multiplicity and the symmetry number, which for a complex and its clusters is that of its donors on the nearest ideal polyhedron, halved if it's chiral and its ligand isn't. A linear complex has the whole molecule's, if that is larger. Other forms, conformers and orbital degeneracy aren't counted. Solutes are at 1 mol/L, and water is the pure liquid.", "energies": "Final energies are single points by PySCF, in the def2-TZVPD basis with density fitting, in SMD's continuum of water at 25 °C, with SMD18's radii for Br and I and at least 2 Å for each metal. Elements past Kr have def2's scalar-relativistic core potentials, and there is no other relativity, no spin–orbit coupling and no counterpoise correction. The second continuum is C-PCM, with 1.2 times the van der Waals radii (1.32 Å for H, and at least 2.4 Å for metals) and no surface tensions. The values in a vacuum are on the same structures. There most ions with two or more negative charges don't bind their last electrons, which only the basis holds in.", "water": "With outer waters, a water molecule's chemical potential is the step from (H₂O)₁₂ to (H₂O)₁₃, by the means of about 16 searches of each. Without them, it's that of one molecule in the continuum, at 55.34 mol/L.", "properties": "Charges, spins and Wiberg's bond orders are of ωB97M-V's orbitals in SMD, in intrinsic atomic orbitals that are built on the free atoms' Hartree–Fock orbitals. The frontier levels are that calculation's too, where the lowest empty one is often a diffuse state, and the dipole is about the centre of mass.", "tests": "Of 464 species that were searched again with twice the starts, 13 came out over 14 kJ/mol lower with outer waters, which is 2.5 powers of ten in a constant, and 13 as much higher. The largest fall was 25 kJ/mol. Of 925 searches of outer waters on ions that had several, 1 ended over 25 kJ/mol above their middle one, or the lower of two. Such a stray is left out, but wouldn't be noticed in a complex with a ligand, which nearly always has only one. In 189 reactions with no outer waters, ωB97M-V/def2-QZVPPD was 2.9 kJ/mol from the main method on average (4.2% of their free energies' mean size). In 189 reactions with no outer waters, ωB97M-V by Psi4 was 0.9 kJ/mol from the main method on average (1.3% of their free energies' mean size).", "runs": "The runs below include those on rival forms, whose warnings needn't apply to the forms that are used."}, "doubts": ["Some of these results are doubtful; see the notes after them."], "results": [{"model": "with 12 outer waters", "equation": "[In(C₃H₂O₄)₂(H₂O)₂]⁻ + C₃H₂O₄²⁻ ⇌ [In(C₃H₂O₄)₃]³⁻ + 2 H₂O", "known_error": "Against 553 binding constants that were measured, or follow from measured constants, ωB97M-V's values with 12 outer waters were 2.5 powers of ten off on average (50% of their mean size), with a mean error of +1.8. The other methods' average misses were: PBE0-D3(BJ) 3.3, r²SCAN-D4 2.9, CCSD(T) 2.5 (on 131). Between like-charged cases that differ only in the ion or the ligand, the 2741 changes were off by 67% of their measured mean size, and 92% of the 1754 of a power of ten or more had the right sign. Within one oxidation state, the 2708 changes were off by 67% of their measured mean size, and 92% of the 1736 of a power of ten or more had the right sign. The check of ωB97M-V, whose marks were 2 powers of ten, 50% and 85%, was missed. For the 172 with a ligand that we class, like this one, as binding by two donors, the mean error was +2.3, with a standard deviation of 1.8. For the 3 with this case's charges, the mean error was +1.6. For the 17 with this ion, the mean error was +0.4, with a standard deviation of 2.4. For the 6 with this ligand, the mean error was +1.2, with a standard deviation of 2.1.", "scatter": "Independent searches of one solute's outer waters scatter by about 6 kJ/mol, which here is a standard deviation of about 1.5 in the value.", "log₁₀ K of binding": {"ωB97M-V": -1.9, "PBE0-D3(BJ)": -1.4, "r²SCAN-D4": -3.1}, "agreement": "The 3 methods agree in sign, and span 1.7, or 89% of ωB97M-V's value. They share the structures and the model of the water, whose errors aren't in that spread."}, {"model": "with no outer waters", "equation": "[In(C₃H₂O₄)₂(H₂O)₂]⁻ + C₃H₂O₄²⁻ ⇌ [In(C₃H₂O₄)₃]³⁻ + 2 H₂O", "known_error": "Against 553 binding constants that were measured, or follow from measured constants, ωB97M-V's values with no outer waters were 9.3 powers of ten off on average (185% of their mean size), with a mean error of +9.3. The other methods' average misses were: PBE0-D3(BJ) 10.0, r²SCAN-D4 10.1, LC-ωPBE-D3(BJ) 10.4, CCSD(T) 9.1 (on 188). Between like-charged cases that differ only in the ion or the ligand, the 2741 changes were off by 121% of their measured mean size, and 93% of the 1754 of a power of ten or more had the right sign. Within one oxidation state, the 2708 changes were off by 120% of their measured mean size, and 93% of the 1736 of a power of ten or more had the right sign. The check of ωB97M-V, whose marks were 2 powers of ten, 50% and 85%, was missed. For the 172 with a ligand that we class, like this one, as binding by two donors, the mean error was +9.8, with a standard deviation of 4.6. For the 3 with this case's charges, the mean error was +9.1. For the 17 with this ion, the mean error was +11.2, with a standard deviation of 5.1. For the 6 with this ligand, the mean error was +11.8, with a standard deviation of 3.9.", "log₁₀ K of binding": {"ωB97M-V": 11.9, "PBE0-D3(BJ)": 11.5, "r²SCAN-D4": 11.8, "LC-ωPBE-D3(BJ)": 12.0}, "agreement": "The 4 methods agree in sign, and span 0.5, or 4% of ωB97M-V's value. They share the structures and the model of the water, whose errors aren't in that spread.", "in_another_continuum": {"ωB97M-V in C-PCM": 18.6}}], "free_energy's_parts_kJ_per_mol": {"ωB97M-V energy in a vacuum": 38.0, "ωB97M-V SMD solvation": -106.6, "B3LYP-D4 nuclear motion, with spin and symmetry": 0.7, "total with no outer waters": -67.8, "ωB97M-V change to the model with outer waters": 78.5, "total with 12 outer waters": 10.7}, "species": [{"species": "[In(C₃H₂O₄)₂(H₂O)₂]⁻", "spin": "singlet", "coordination_number": 6, "shape": "octahedral", "opposite_each_other": ["H₂O and carboxyl O of C₃H₂O₄", "H₂O and carboxyl O of C₃H₂O₄", "carboxyl O of C₃H₂O₄ and carboxyl O of C₃H₂O₄"], "bonds_to_the_centre": [{"donor": "carboxyl O of C₃H₂O₄", "B3LYP-D4_lengths_Å": [2.139, 2.141, 2.153, 2.154], "ωB97M-V_bond_orders": [0.39, 0.39, 0.38, 0.38]}, {"donor": "H₂O", "B3LYP-D4_lengths_Å": [2.263, 2.266], "ωB97M-V_bond_orders": [0.27, 0.27]}], "ωB97M-V_charges_e": {"In": 1.57, "C₃H₂O₄, on average": -1.45, "H₂O, on average": 0.17}, "most_positive_proton": {"on": "O", "ωB97M-V_charge_e": 0.439, "B3LYP-D4_bond_length_Å": 0.973}, "ωB97M-V_levels_eV": {"highest filled": -9.954, "lowest empty": 0.391}, "ωB97M-V_dipole_D": 16.89, "ωB97M-V_SMD_solvation_energy_kJ_per_mol": -405.0, "B3LYP-D4_zero_point_energy_kJ_per_mol": 414.0, "symmetry_number": 1.0, "searched": {"relaxations by the learned potential": 616, "constitutions ranked by DFT": 64, "forms that DFT began to relax": 10}, "other_forms": [{"form": "[In(C₃H₂O₄)₂(H₂O)₃]⁻", "spin": "singlet", "shape": "octahedral", "donors": {"carboxyl O of C₃H₂O₄": 3, "H₂O": 3}, "free_energy_above_it_with_no_outer_waters_kJ_per_mol": {"ωB97M-V": 24.7, "PBE0-D3(BJ)": 20.5, "r²SCAN-D4": 17.2, "LC-ωPBE-D3(BJ)": 27.5}}, {"form": "[In(C₃H₂O₄)(C₃H₃O₄)(OH)(H₂O)₂]⁻", "spin": "singlet", "shape": "octahedral", "donors": {"carboxyl O of C₃H₃O₄": 1, "carboxyl O of C₃H₂O₄": 2, "H₂O": 2, "OH": 1}, "the_ligands'_movable_protons_are_on": {"carboxyl O": 1}, "free_energy_above_it_with_no_outer_waters_kJ_per_mol": {"ωB97M-V": 30.0, "PBE0-D3(BJ)": 27.3, "r²SCAN-D4": 22.6, "LC-ωPBE-D3(BJ)": 33.3}}], "its_clusters_with_outer_waters": [{"hydrogen_bonds_given_to_the_outer_waters": 4, "hydrogen_bonds_taken_from_them": 7, "ωB97M-V_charge_on_them_e": -0.08, "B3LYP-D4_bonds_to_the_centre_Å": {"carboxyl O of C₃H₂O₄": [2.139, 2.145, 2.174, 2.187], "H₂O": [2.193, 2.198]}, "ωB97M-V_chemical_potential_less_that_with_no_outer_waters_kJ_per_mol": -42.3}]}, {"species": "C₃H₂O₄²⁻", "spin": "singlet", "ωB97M-V_most_negative_donor's_charge_e": -0.79, "ωB97M-V_levels_eV": {"highest filled": -9.178, "lowest empty": 1.145}, "ωB97M-V_dipole_D": 4.65, "ωB97M-V_SMD_solvation_energy_kJ_per_mol": -908.0, "B3LYP-D4_zero_point_energy_kJ_per_mol": 134.9, "symmetry_number": 1, "searched": {"relaxations by the learned potential": 176, "constitutions ranked by DFT": 1, "forms that DFT began to relax": 2}, "its_clusters_with_outer_waters": [{"hydrogen_bonds_given_to_the_outer_waters": 0, "hydrogen_bonds_taken_from_them": 9, "ωB97M-V_charge_on_them_e": -0.65, "ωB97M-V_chemical_potential_less_that_with_no_outer_waters_kJ_per_mol": -29.5}, {"hydrogen_bonds_given_to_the_outer_waters": 0, "hydrogen_bonds_taken_from_them": 9, "ωB97M-V_charge_on_them_e": -0.65, "ωB97M-V_chemical_potential_less_that_with_no_outer_waters_kJ_per_mol": -34.2}, {"hydrogen_bonds_given_to_the_outer_waters": 0, "hydrogen_bonds_taken_from_them": 9, "ωB97M-V_charge_on_them_e": -0.63, "ωB97M-V_chemical_potential_less_that_with_no_outer_waters_kJ_per_mol": -34.3}]}, {"species": "[In(C₃H₂O₄)₃]³⁻", "spin": "singlet", "coordination_number": 6, "shape": "octahedral", "bonds_to_the_centre": [{"donor": "carboxyl O of C₃H₂O₄", "B3LYP-D4_lengths_Å": [2.171, 2.172, 2.174, 2.177, 2.177, 2.178], "ωB97M-V_bond_orders": [0.36, 0.36, 0.36, 0.35, 0.35, 0.35]}], "ωB97M-V_charges_e": {"In": 1.49, "C₃H₂O₄, on average": -1.5}, "ωB97M-V_levels_eV": {"highest filled": -9.778, "lowest empty": 0.692}, "ωB97M-V_dipole_D": 4.73, "ωB97M-V_SMD_solvation_energy_kJ_per_mol": -1357.9, "B3LYP-D4_zero_point_energy_kJ_per_mol": 426.2, "symmetry_number": 3.0, "searched": {"relaxations by the learned potential": 396, "constitutions ranked by DFT": 32, "forms that DFT began to relax": 9}, "other_forms": [{"form": "[In(C₃H₂O₄)₃(H₂O)]³⁻", "spin": "singlet", "shape": "octahedral", "donors": {"carboxyl O of C₃H₂O₄": 5, "H₂O": 1}, "free_energy_above_it_with_no_outer_waters_kJ_per_mol": {"ωB97M-V": 30.9, "PBE0-D3(BJ)": 27.0, "r²SCAN-D4": 25.1, "LC-ωPBE-D3(BJ)": 32.1}}], "B3LYP-D4_harmonic_wavenumbers_cm⁻¹": "26 28 30 35 38 46 83 87 93 96 112 114 129 142 154 172 184 187 228 229 276 319 323 325 411 414 416 450 451 453 571 573 574 655 655 656 718 719 720 826 827 827 946 948 951 968 968 970 976 976 977 1160 1162 1162 1289 1290 1291 1327 1328 1340 1406 1407 1408 1410 1411 1435 1606 1607 1609 1626 1628 1642 3057 3057 3057 3164 3165 3165", "B3LYP-D4_atoms_Å": "In 0.000 0.000 0.000; O 2.073 0.351 -0.543; C 2.860 1.235 -0.035; O 3.997 1.452 -0.484; C 2.382 2.016 1.191; C 1.047 2.746 1.036; O 0.015 2.065 0.673; O 0.988 3.959 1.295; H 2.252 1.283 2.005; H 3.154 2.733 1.488; O 0.141 -1.947 -0.965; C -0.615 -2.372 -1.916; O -0.469 -3.489 -2.437; C -1.757 -1.472 -2.393; C -1.360 -0.050 -2.792; O -0.742 0.679 -1.927; O -1.669 0.370 -3.919; H -2.462 -1.383 -1.550; H -2.272 -1.954 -3.230; O -2.033 -0.178 0.759; C -2.449 -1.062 1.598; O -3.613 -1.079 2.028; C -1.471 -2.148 2.051; C -0.147 -1.648 2.631; O 0.581 -0.867 1.910; O 0.200 -2.028 3.761; H -1.964 -2.798 2.781; H -1.224 -2.745 1.157", "its_clusters_with_outer_waters": [{"hydrogen_bonds_given_to_the_outer_waters": 0, "hydrogen_bonds_taken_from_them": 11, "ωB97M-V_charge_on_them_e": -0.75, "B3LYP-D4_bonds_to_the_centre_Å": {"carboxyl O of C₃H₂O₄": [2.168, 2.168, 2.17, 2.172, 2.178, 2.18]}, "ωB97M-V_chemical_potential_less_that_with_no_outer_waters_kJ_per_mol": -14.5}], "the_first_cluster's_B3LYP-D4_atoms_Å": "In 0.000 0.000 0.000; O 1.850 0.721 -0.869; C 2.588 1.659 -0.406; O 3.594 2.072 -1.021; C 2.251 2.268 0.951; C 0.823 2.786 1.081; O -0.151 1.981 0.868; O 0.639 3.976 1.409; H 2.374 1.464 1.697; H 2.957 3.071 1.180; O 0.196 -1.824 -1.175; C -0.656 -2.261 -2.023; O -0.451 -3.287 -2.705; C -1.981 -1.522 -2.185; C -1.844 -0.039 -2.512; O -1.186 0.703 -1.689; O -2.377 0.421 -3.535; H -2.502 -1.591 -1.215; H -2.590 -2.015 -2.946; O -1.790 -0.575 1.084; C -1.906 -1.580 1.873; O -2.972 -1.848 2.458; C -0.710 -2.510 2.073; C 0.608 -1.830 2.426; O 1.064 -0.913 1.658; O 1.229 -2.203 3.444; H -0.956 -3.259 2.832; H -0.552 -3.027 1.110; O -5.125 -0.280 1.753; H -5.882 -0.691 2.196; H -4.350 -0.837 2.011; O 0.359 -4.158 5.176; H 0.659 -3.460 4.546; H 1.072 -4.222 5.828; O -3.211 -1.246 -5.548; H -2.901 -0.824 -6.363; H -2.924 -0.637 -4.823; O 4.150 0.911 -3.462; H 3.948 1.319 -2.587; H 4.967 1.345 -3.750; O 0.204 7.216 -1.028; H -0.148 7.996 -0.573; H -0.410 6.475 -0.781; O -1.849 -3.679 -5.112; H -2.317 -2.829 -5.267; H -1.382 -3.550 -4.259; O 1.802 -4.750 -2.076; H 1.671 -5.595 -2.531; H 1.000 -4.220 -2.302; O -0.662 3.309 -2.358; H -0.887 2.370 -2.148; H -1.103 3.488 -3.201; O 5.352 3.991 -0.106; H 4.710 3.305 -0.406; H 6.220 3.579 -0.226; O -1.301 5.050 -0.318; H -0.733 4.696 0.400; H -1.140 4.423 -1.065; O 3.519 -0.737 3.959; H 2.711 -1.274 3.775; H 3.926 -1.159 4.730; O 2.335 5.974 0.364; H 1.653 6.480 -0.128; H 1.827 5.244 0.777"}], "notes_on_the_results": {"doubts": ["[In(C₃H₂O₄)₂(H₂O)₂]⁻: It has an imaginary wavenumber of 113i cm⁻¹, which was counted as real, so it may not be a minimum."]}, "run_times": ["a search by a learned potential (OrbMol-v2, with a cheap continuum), with single points and forces by B3LYP-D4 in C-PCM water in PySCF, 3 runs (31 to 40 atoms): 1,349 to 2,183 s each on 16 vCPUs (AMD EPYC).", "relaxation of the likeliest forms by B3LYP-D4 in C-PCM water, in PySCF, 4 runs (25 to 37 atoms): 315 to 1,599 s each on 16 vCPUs (AMD EPYC, Intel Xeon).", "a search by a learned potential (OrbMol-v2, with a cheap continuum), with single points by B3LYP-D4 in C-PCM water in PySCF, 2 runs (3 to 9 atoms): 18 to 68 s each on 8 vCPUs (AMD EPYC).", "relaxation of the likeliest forms by B3LYP-D4 in C-PCM water, in PySCF, 2 runs (3 to 9 atoms): 17 to 71 s each on 4 vCPUs (AMD EPYC).", "vibrations by B3LYP-D4 in C-PCM water, in PySCF, 2 runs (3 to 9 atoms): 5 to 139 s each on 4 vCPUs (AMD EPYC).", "def2-TZVPD single points in PySCF, in four functionals in SMD water, and in ωB97M-V also in C-PCM and a vacuum, 3 runs (3 to 9 atoms): 11 to 154 s each on 4 vCPUs (AMD EPYC).", "def2-TZVPD single points in PySCF, in four functionals in SMD water, and in ωB97M-V also in C-PCM and a vacuum, 5 runs (25 to 31 atoms): 924 to 1,907 s each on 8 vCPUs (AMD EPYC, Intel Xeon).", "vibrations by B3LYP-D4 in C-PCM water, in PySCF, 3 runs (25 to 28 atoms): 1,112 to 2,451 s each on 16 vCPUs (AMD EPYC, Intel Xeon).", "a search for forms with more bound waters by a learned potential (OrbMol-v2, with a cheap continuum), with single points by B3LYP-D4 in C-PCM water in PySCF (28 atoms): 117 s on 8 vCPUs (AMD EPYC).", "a search of outer waters by a learned potential (OrbMol-v2, with a cheap continuum), 5 runs (45 to 64 atoms): 874 to 1,685 s each on 32 vCPUs (AMD EPYC).", "relaxation with outer waters by B3LYP-D4 in C-PCM water, in PySCF, 2 runs (61 to 64 atoms): 1,233 to 1,424 s each on 32 vCPUs (AMD EPYC).", "vibrations with outer waters by B3LYP-D4 in C-PCM water, in PySCF, 12 runs (45 to 64 atoms): 1,426 to 3,696 s each on 32 vCPUs (AMD EPYC, Intel Xeon).", "def2-TZVPD single points in PySCF, in three functionals in SMD water (61 atoms): 1,575 s on 32 vCPUs (AMD EPYC).", "relaxation with outer waters by B3LYP-D4 in C-PCM water, in PySCF, 3 runs (45 atoms): 764 to 1,092 s each on 16 vCPUs (AMD EPYC, Intel Xeon).", "def2-TZVPD single points in PySCF, in three functionals in SMD water, 3 runs (45 atoms): 601 to 664 s each on 16 vCPUs (AMD EPYC).", "def2-TZVPD single points in PySCF, in four functionals in SMD water, and in ωB97M-V also in C-PCM and a vacuum, 4 runs (28 to 34 atoms): 734 to 1,838 s each on 16 vCPUs (AMD EPYC, Intel Xeon).", "vibrations by B3LYP-D4 in C-PCM water, in PySCF, 2 runs (28 to 31 atoms): 930 to 1,742 s each on 32 vCPUs (AMD EPYC).", "a search for forms with more bound waters by a learned potential (OrbMol-v2, with a cheap continuum), with single points by B3LYP-D4 in C-PCM water in PySCF (31 atoms): 106 s on 16 vCPUs (AMD EPYC).", "def2-TZVPD single points in PySCF, in three functionals in SMD water (64 atoms): 1,381 s on 60 vCPUs (Intel Xeon)."]}